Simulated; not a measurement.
{"formula": "Ba2NdCu3O6", "space_group": "P4/mmm", "property": "orbital make-up of the electronic states", "method": {"name": "r²SCAN+U (U = 3 eV on Cu), with Löwdin's projections of the states", "program": "our DFT code", "known_error": "In our tests on eleven compounds of Cr to Ni, VASP's U, which acts on other orbitals than our DFT code's, gave the d states 1 to 9 points more of the valence edge, in one made the lowest empty state another band's, and moved the d states' centre up by up to 0.4 eV and the anion's p down by up to 0.6 in the five where those were compared, while another choice of orbitals often changes a share by 10 to 60% of itself."}, "notes": ["Our DFT code projects the states on free atoms' orbitals, made orthogonal by Löwdin's method, and our own script averages over energy, so counts and shares are approximate.", "A shell's centre is the mean energy of the middle 80% of its filled states, over all its element's atoms, and its marks are the means around their 10% and 90% points. Its count includes its share of the bonds, so a formally empty shell has one too.", "What a shell has below the lowest energy that is counted, as in the 2s bands of N, O and F, is left out, so its count can be short.", "Energies are from the valence-band top, and states are counted down to −12 eV, or −17 for Ba 5p. A shell may have gaps between its marks, so its centre is a mean and needn't be a level. Weight in a distant band can pull a mark far out, and the centre too.", "The U lowers the filled states of the shell that it acts on and raises the empty ones, so these figures depend on its size.", "The shares of the highest filled and the lowest empty state are means over any states that are degenerate with them. Those within 0.3 eV can differ, since a flatter band nearby can outweigh that state.", "The rest of the states lies in shells that aren't named, such as most elements' outer s, or in no orbital, as between the atoms. Most metals' empty p shells aren't projected on, so their neighbours' counts and shares take in part of that weight.", "The empty d shell of Ba is projected on for the shares, and not for the counts.", "The d shells of Ba and Nd are wide enough to take in part of the neighbours' states, so their weight in the filled states can be too high.", "These states are calculated without spin–orbit coupling, which would split Ba 5p.", "The remaining notes are on the crystal's structure and ground state.", "Nd is calculated as trivalent, with its 4f electrons held in the core, so their moment and levels are left out. Its PAW file is pslibrary's, regenerated with an added f projector that was set by agreement with VASP.", "In our tests on ten oxides and oxychlorides of divalent Cu, the gap in r²SCAN with a U missed measured ones by 0.4 eV on average, and was from 1.0 too narrow to 0.4 too wide.", "r²SCAN+U can choose the wrong magnetic order, or give one to a crystal that really has none."], "caution": "The crystal's structure or ground state is in some doubt; see the notes after the results.", "structure": {"cell": {"a": 3.898, "c": 11.912}, "sites": [["Ba", "2g", 0, 0, 0.3084], ["Nd", "1a", 0, 0, 0], ["Cu", "1d", 0.5, 0.5, 0.5], ["Cu", "2h", 0.5, 0.5, 0.1468], ["O", "2h", 0.5, 0.5, 0.348], ["O", "4i", 0, 0.5, 0.1285]], "relaxed_in": "r²SCAN+U (U = 3 eV on Cu)", "starting_structure": "a calculated one from the Materials Project"}, "values": {"filled_shells": {"Ba 5p": {"electrons_per_atom": 5.9, "centre_eV": -11.42, "lower_mark_eV": -11.7, "upper_mark_eV": -10.5}, "Nd 5d": {"electrons_per_atom": 1.3, "centre_eV": -3.46, "lower_mark_eV": -5.8, "upper_mark_eV": -1.8}, "Cu 3d": {"electrons_per_atom": 9.4, "centre_eV": -3.49, "lower_mark_eV": -5.4, "upper_mark_eV": -1.3}, "O 2p": {"electrons_per_atom": 5.2, "centre_eV": -2.58, "lower_mark_eV": -5.3, "upper_mark_eV": -0.8}}, "shares_within_0.3_eV_of_the_valence_band_top_percent": {"O 2p": 63, "Cu 3d": 30, "Ba 5d": 3, "the rest": 3}, "shares_within_0.3_eV_of_the_conduction_band_bottom_percent": {"Cu 3d": 67, "O 2p": 18, "Nd 5d": 1, "the rest": 14}, "shares_of_the_highest_filled_state_percent": {"O 2p": 67, "Cu 3d": 28, "Ba 5d": 1, "the rest": 4}, "shares_of_the_lowest_empty_state_percent": {"Cu 3d": 70, "O 2p": 13, "Nd 5d": 1, "the rest": 16}}, "ground_state": {"method": "r²SCAN+U", "program": "our DFT code", "energy_above_hull_meV_per_atom": 0, "magnetic_order_without_4f_moments": "antiferromagnetic"}, "notes_on_the_results": {"notes": ["The highest energy at which Ba 5p holds most of the states is −11.00 eV, and the next band begins 4.00 eV above that.", "The remaining notes are on the crystal's structure and ground state.", "The electrons with a U may settle in several states, and this is the lowest that a search found in this cell."]}, "run_times": {"this_property": ["Our DFT code, r²SCAN+U single point with density of states, 2 runs (24 atoms, 108 k-points, 500-point k-mesh for the density of states, spin-polarised): 70 to 76 s each on 16 vCPUs (AMD EPYC).", "Of these, the runs added for the analysis of the shells (methods run: r²SCAN+U) used 20 vCPU-minutes.", "Of these, the runs added for the analysis of the band edges (methods run: r²SCAN+U) used 19 vCPU-minutes.", "A calculation may also rest on runs that weren't added for it."]}}